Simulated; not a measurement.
{"formula": "CaAg(SeO4)2", "space_group": "C2/m", "property": "band gap and magnetic moments under pressure", "method": {"name": "r²SCAN, from cells of slightly less and more volume with the shape and atoms relaxed, at 0 K", "program": "dft", "known_error": "In our tests of r²SCAN on nine mostly stiff crystals without moments, the gap's dE/d ln V was on average 1.0 eV from the measured one and its dE/dP 7 meV per GPa, though a soft crystal's error per GPa can be many times that, and those tests say nothing of a magnet's slopes."}, "notes": ["The remaining notes are on the crystal's structure and ground state.", "r²SCAN can choose the wrong magnetic order, or give one to a crystal that really has none."], "caution": "Some of these results are doubtful; see the notes after them.", "values": {"gap_slope_with_pressure_meV_per_GPa": null, "gap_slope_with_log_volume_eV": null, "least_direct_gap_slope_with_log_volume_eV": null, "log_moment_slope_with_log_volume": null, "hydrostatic_bulk_modulus_GPa": null}, "structure": {"cell": {"a": 8.411, "b": 5.752, "c": 7.362, "beta": 94.75}, "sites": [["Ag", "2a", 0, 0, 0], ["Ca", "2c", 0, 0, 0.5], ["Se", "4i", 0.3591, 0, 0.2421], ["O", "4i", 0.25, 0, 0.0441], ["O", "4i", 0.2587, 0, 0.4216], ["O", "8j", 0.0273, 0.2648, 0.7505]], "relaxed_in": "r²SCAN", "starting_structure": "a calculated one, made by putting other elements into a structure from the Materials Project or the Crystallography Open Database and relaxing it with the learned potential PET-OMat"}, "ground_state": {"method": "r²SCAN", "program": "dft", "energy_above_hull_meV_per_atom": 34, "band_gap_eV": 0.69, "magnetic_order": "antiferromagnetic"}, "notes_on_the_results": {"notes": ["Under pressure the cell has a strain that costs next to nothing, so no slope is given.", "Its elastic constants didn't settle whether the structure is mechanically stable, and these results are for it with its symmetry kept.", "The remaining notes are on the crystal's structure and ground state.", "Without a U, the gap in r²SCAN of a compound with moments on an open d shell can be several times too narrow."]}, "run_times": {"this_property": ["r²SCAN relaxation in a fixed cell, 7 runs (24 atoms, 112 k-points, spin-polarised): from 45 s (4 steps) to 2.1 min (8 steps) on 16 vCPUs, summing to 8.2 min."]}}